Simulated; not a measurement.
{"formula": "HgAuSe", "space_group": "C2/m", "property": "relaxed structure and formation energy", "method": {"name": "r²SCAN+rVV10", "program": "our DFT code", "known_error": "On layered crystals in our tests, it missed measured formation enthalpies by 0.08 eV per atom and volumes by 1.9% on average. Its competing phases and elements may have used any of our builds. Put on one zero, their energies agreed within 0.13 meV per atom in nine of ten, but about one magnetic run in fifty ended in another state."}, "notes": ["A learned potential took the relaxation's first steps, and DFT finished it. No distortion of lower symmetry was looked for, except any that an order of spins or orbitals brings, so the crystal may be unstable against one.", "The values with spin–orbit coupling rest on a further run, with no atom moved. All the others leave it out. In our tests on six compounds, our DFT code and VASP differed by 0.01 eV per atom on average in the coupling's effect on the formation energy.", "The hull is built from a list of measured and predicted phases of these elements, in the same method. Most of those were relaxed by a learned potential and then loosely by DFT, which in a few left the potential's cell as it was.", "In our tests the cohesive energies of 22 transition metals missed by 0.4 eV per atom on average, and a compound carries its elements' errors in proportion.", "The formation energy is relative to solid Hg, fcc Au and trigonal Se.", "Our list of phases has no other structure of this formula, so none was compared.", "Its two gaps alone don't show whether spin–orbit coupling has inverted the bands.", "Without spin–orbit coupling, a narrow gap in r²SCAN+rVV10 of a compound of Sb, Te, Hg or Tl can be too wide as well as too narrow.", "With spin–orbit coupling a gap in r²SCAN+rVV10 is usually too narrow, unless the bands are inverted, so it needn't be nearer the real one than the gap without."], "caution": "Some of these results are doubtful; see the notes after them.", "values": {"formation_energy_eV_per_atom": -0.106, "energy_above_hull_meV_per_atom": 63, "cohesive_energy_eV_per_atom": 2.53, "band_gap_eV": 0.33, "gap_is_direct": false, "least_direct_gap_eV": 0.48, "density_g_per_cm3": 10.6, "volume_Å3_per_atom": 24.89, "magnetic_order": "none", "formation_energy_with_spin_orbit_eV_per_atom": -0.095, "band_gap_with_spin_orbit_eV": 0.19, "least_direct_gap_with_spin_orbit_eV": 0.39, "dimensions_of_bonding": 2, "is_polar": false, "nearest_neighbours_Å": {"Au–Se": 2.44, "Hg–Se": 2.57}, "neighbours": {"Hg": "4 Se (1 at 2.57, 1 at 3.35 and 2 at 3.42 Å) and 1 Hg at 2.62 Å [HgSe₄, with angles of 78, 95, 114 and 132°]", "Au": "2 Se at 2.44 Å (180° apart) and 4 Au (2 at 3.12 and 2 at 3.19 Å)", "Se": "2 Au at 2.44 Å and 4 Hg (1 at 2.57, 1 at 3.35 and 2 at 3.42 Å) [distorted SeAu₂Hg trigonal pyramid]"}, "shortest_distances_of_other_pairs_Å": {"Hg–Au": 3.52}, "lowest_mixture_of_other_formulas": [{"formula": "HgSe", "space_group": "P3_221", "share_of_atoms": 0.667, "formation_energy_eV_per_atom": -0.254, "structure_is_from": "the Materials Project"}, {"formula": "Au", "share_of_atoms": 0.333}], "energy_above_that_mixture_meV_per_atom": 63}, "structure": {"cell": {"a": 6.383, "b": 6.246, "c": 8.072, "beta": 111.84}, "sites": [["Hg", "4i", 0.111, 0, 0.3926], ["Au", "4e", 0.25, 0.25, 0], ["Se", "4i", 0.4081, 0, 0.2479]], "relaxed_in": "r²SCAN+rVV10", "before_relaxation": {"source": "a calculated one from the Alexandria database", "space_group": "P-1", "cell": {"a": 4.846, "b": 4.956, "c": 7.713, "alpha": 106.89, "beta": 104.69, "gamma": 94.32}, "sites": [["Hg", "2i", 0.1026, 0.6083, 0.3845], ["Au", "1a", 0, 0, 0], ["Au", "1e", 0.5, 0.5, 0], ["Se", "2i", 0.3886, 0.8973, 0.234]]}}, "notes_on_the_results": {"notes": ["With a gap as narrow as this crystal's, r²SCAN+rVV10 can put the wrong valley lowest, as it does in Ge.", "The crystal's relaxation began in space group P-1 with 6 atoms in the primitive cell, and ended within 0.03 Å of the higher symmetry of space group C2/m.", "Through its 4 Se, Hg shares edges with 3 Hg, and corners with 6 Hg (Hg–Se–Hg 95 to 132°). That count leaves out Au.", "The strongest bonds, judged by their lengths, form layers, and the shortest contact between those is Au–Au at 3.19 Å.", "The HgSe in the mixture lies 24 meV per atom below its usual form, which is in space group F-43m (COD 9000047).", "No moments survive from a start with parallel spins.", "The band gap is indirect, from Γ to the zone-boundary point k = (1, 0, −0.5). The least direct gap lies at Γ. Here k is in the reciprocal axes of the conventional cell."]}, "run_times": {"relaxation_and_ground_state": ["The learned potential PET-MAD, first guess at the structure, which DFT may not use (6 atoms): 10 s on 4 vCPUs (Intel Xeon).", "Our DFT code, r²SCAN+rVV10 single point, 4 runs (6 atoms): from 12 s (90 k-points) to 21 s (72 k-points, spin-polarised) on 4 vCPUs (Intel Xeon), summing to 60 s.", "Our DFT code, r²SCAN+rVV10 single point (6 atoms, 288 k-points): 12 s on 16 vCPUs (Intel Xeon).", "Our DFT code, r²SCAN+rVV10 relaxation, 3 runs (6 atoms): from 19 s (144 k-points, 8 steps) to 30 s (280 k-points, 7 steps) on 16 vCPUs (Intel Xeon), summing to 70 s.", "Our DFT code, r²SCAN+rVV10 single point with band energies (6 atoms, 180 k-points, bands at 454 k-points): 13 s on 16 vCPUs (Intel Xeon).", "Our DFT code, r²SCAN+rVV10 single point with band energies, 2 runs (6 atoms, 180 k-points): 26 s (bands at 15 k-points) and 29 s (bands at 29 k-points) on 4 vCPUs (Intel Xeon).", "Our DFT code, r²SCAN+rVV10+SOC single point with band energies, 2 runs (6 atoms, 90 k-points): 15 s (bands at 13 k-points) and 15 s (with a search for the band edges over many further k-points) on 16 vCPUs (Intel Xeon).", "Together these used 42 vCPU-minutes."]}}